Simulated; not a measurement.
{"formula": "Rb5I4Cl", "space_group": "Immm", "property": "spin–orbit splittings at the band edges", "method": {"name": "r²SCAN with spin–orbit coupling", "program": "our DFT code", "known_error": "In our tests on 11 semiconductors with no atom heavier than tellurium, r²SCAN's split-off energies were typically 5% under the measured ones (in Carrier and Wei, arXiv:cond-mat/0403409), while its gaps are usually too narrow, and its spin splittings have had only one test against measurement (Sakano et al., arXiv:1205.3005)."}, "notes": ["The bands, and so the gap, were made self-consistent with spin–orbit coupling, with no atom moved.", "The crystal has an inversion, which with time reversal keeps every level twofold, so no band's spins are split.", "The remaining notes are on the crystal's structure and ground state.", "The gap of a halide in r²SCAN+rVV10 is typically 25 to 35% too narrow, by our tests.", "With spin–orbit coupling a gap in r²SCAN+rVV10 is usually too narrow, so it needn't be nearer the real one than the gap without."], "values": {"r²SCAN_gap_without_the_coupling_eV": 4.49, "r²SCAN_gap_with_the_coupling_eV": 4.2, "valence_top_at": "Γ", "conduction_bottom_at": "Γ", "valence_spin_splitting_meV": 0, "valence_spin_splitting_coefficient_α_eV_Å": 0, "conduction_spin_splitting_meV": 0, "conduction_spin_splitting_coefficient_α_eV_Å": 0}, "structure": {"cell": {"a": 5.029, "b": 7.187, "c": 25.373}, "sites": [["Rb", "2a", 0, 0, 0], ["Rb", "4i", 0, 0, 0.2037], ["Rb", "4i", 0, 0, 0.413], ["I", "4j", 0.5, 0, 0.1003], ["I", "4j", 0.5, 0, 0.3072], ["Cl", "2d", 0.5, 0, 0.5]], "relaxed_in": "r²SCAN+rVV10", "starting_structure": "a calculated one from the Alexandria database"}, "ground_state": {"method": "r²SCAN+rVV10", "program": "our DFT code", "energy_above_hull_meV_per_atom": 15, "magnetic_order": "none"}, "repeats": [{"of": "a study of the band edges with spin–orbit coupling", "report": ["VASP calculated the crystal again in r²SCAN with spin–orbit coupling, self-consistently and with no atom moved. VASP's levels were taken at the k-points of our DFT code's edges. The bands without the coupling are our DFT code's.", "Band gap with the coupling: 4.20 eV, direct, at Γ.", "Without the coupling, neither edge is a threefold level that lies clear of the other bands, so no split-off energy is given.", "The crystal has an inversion, which with time reversal keeps every level twofold, so no band's spins are split."]}], "notes_on_the_results": {"notes": ["Without the coupling, neither edge is a threefold level that lies clear of the other bands, so no split-off energy is given."]}, "run_times": {"this_property": ["Our DFT code, r²SCAN single point, 2 runs (10 atoms): 12 s (25 k-points) and 23 s (96 k-points) on 4 vCPUs (Intel Xeon).", "Our DFT code, r²SCAN single point with band energies, 2 runs (10 atoms, 25 k-points): 15 s (bands at 4 k-points) and 31 s (bands at 36 k-points) on 4 vCPUs (Intel Xeon).", "Our DFT code, r²SCAN+SOC single point with band energies (10 atoms, 25 k-points, with a search for the band edges over many further k-points): 24 s on 16 vCPUs (Intel Xeon).", "Together these used 12 vCPU-minutes."]}}